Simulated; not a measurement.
{"formula": "Li2MnSiO4", "space_group": "Pc", "property": "electric field gradients and quadrupole couplings", "method": {"name": "r²SCAN+U (U = 1.7 eV on Mn)", "program": "dft", "known_error": "In our tests on 74 crystals, none a known magnet or with a U, 83 quadrupole couplings lay typically 10% from the measured ones, but small ones can be far off, and in four salts with nearly degenerate d orbitals Fe's Mössbauer splittings were mostly 1.6 to 3 times too large."}, "notes": ["The gradients are for atoms at rest. Vzz is the tensor's principal value of largest size. A coupling is the size of eQVzz/h, for the isotope's tabulated quadrupole moment Q (Stone, IAEA, INDC(NDS)-0833, 2021). A site's number counts its element's sites in the structure's order.", "The gradients are those of the magnetic state, whose order, uneven filling of the orbitals or slight distortion can give a site a gradient or an asymmetry that the structure's symmetry forbids. Where it makes a site's atoms differ, the largest is given. An NQR line leaves out the hyperfine field of that order, which would split it.", "The remaining notes are on the crystal's structure and ground state.", "In our tests on oxides of divalent Mn or Ni, the gap in r²SCAN with a U was mostly too narrow, by up to 1.8 eV.", "r²SCAN+U can choose the wrong magnetic order, or give one to a crystal that really has none."], "values": {"sites": {"Li1": {"Vzz_1e21_V_per_m2": 0.082, "asymmetry": 0.27, "isotope": "7Li", "quadrupole_coupling_size_MHz": 0.079, "highest_NQR_line_MHz": 0.04}, "Li2": {"Vzz_1e21_V_per_m2": -0.058, "asymmetry": 0.55, "isotope": "7Li", "quadrupole_coupling_size_MHz": 0.056, "highest_NQR_line_MHz": 0.029}, "Mn": {"Vzz_1e21_V_per_m2": -2.24, "asymmetry": 0.07, "Vzz_axis": "at 25° to its shortest bond (to O)", "isotope": "55Mn", "quadrupole_coupling_size_MHz": 17.8, "highest_NQR_line_MHz": 5.35}, "Si": {"Vzz_1e21_V_per_m2": -0.37, "asymmetry": 0.7}, "O1": {"Vzz_1e21_V_per_m2": 4.6, "asymmetry": 0.42, "isotope": "17O", "quadrupole_coupling_size_MHz": 2.85, "highest_NQR_line_MHz": 0.827}, "O2": {"Vzz_1e21_V_per_m2": 4.27, "asymmetry": 0.65, "isotope": "17O", "quadrupole_coupling_size_MHz": 2.64, "highest_NQR_line_MHz": 0.741}, "O3": {"Vzz_1e21_V_per_m2": 4.87, "asymmetry": 0.5, "isotope": "17O", "quadrupole_coupling_size_MHz": 3.01, "highest_NQR_line_MHz": 0.865}, "O4": {"Vzz_1e21_V_per_m2": 4.53, "asymmetry": 0.54, "isotope": "17O", "quadrupole_coupling_size_MHz": 2.81, "highest_NQR_line_MHz": 0.8}}}, "structure": {"cell": {"a": 4.995, "b": 5.44, "c": 8.005, "beta": 128.49}, "sites": [["Li", "2a", 0, 0.1521, 0], ["Li", "2a", 0.2518, 0.317, 0.7523], ["Mn", "2a", 0.7469, 0.3353, 0.2455], ["Si", "2a", 0.4947, 0.1694, 0.5008], ["O", "2a", 0.1732, 0.1722, 0.5067], ["O", "2a", 0.3752, 0.3209, 0.286], ["O", "2a", 0.5986, 0.1134, 0.9939], ["O", "2a", 0.8241, 0.3042, 0.717]], "relaxed_in": "r²SCAN+U (U = 1.7 eV on Mn)", "starting_structure": "a calculated one from the Materials Cloud three-dimensional crystals database, as copied in the data set Massive Atomic Diversity"}, "ground_state": {"method": "r²SCAN+U", "program": "dft", "energy_above_hull_meV_per_atom": 7, "magnetic_order": "antiferromagnetic"}, "notes_on_the_results": {"notes": ["Among the atoms of Mn, Vzz lies along 2 different directions.", "By Löwdin's projections, Mn's d orbitals hold 5.25 electrons, and dxy + dx²−y² − (dxz + dyz)/2 − dz² is −0.01, with z along the axis of Vzz. These counts move charge from anions to cations, so they compare only between sites with like neighbours, and to about 0.03 electron. A positive imbalance makes Vzz more positive, but uneven p orbitals, which aren't counted, often outweigh it.", "The remaining notes are on the crystal's structure and ground state.", "The crystal lies 7 meV per atom above another structure of this formula, a measured one (COD 2236685) in space group Pmn2_1."]}, "run_times": {"this_property": ["r²SCAN+U single point with electric field gradients (32 atoms, 5×5×5 k-mesh, spin-polarised): 28 s on 16 vCPUs (AMD EPYC).", "r²SCAN+U single point (32 atoms, 5×5×5 k-mesh, spin-polarised): 42 s on 16 vCPUs (AMD EPYC).", "Together these used 19 vCPU-minutes."]}}